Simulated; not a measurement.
{"formula": "TaAlB4", "space_group": "Immm", "property": "Bader charges", "method": {"name": "r²SCAN, with Bader's analysis of the density", "program": "our DFT code", "known_error": "In our tests on over 100 crystals, our DFT code's and VASP's mean charges of an element differed by 0.01 e in the median, and by about 0.3 e at most, in perchlorates, where our DFT code's match a calculation with all the electrons."}, "notes": ["A Bader charge is not an oxidation state: in a salt it's usually smaller, and in an alloy it also counts how the atoms share the space.", "Our own script averages the atoms' charges, and gives any maximum of the density on a bond between two like atoms of a non-metal or metalloid to those atoms.", "Electrons between the atoms, as in an electride, count as an atom's unless the density has a maximum there.", "The values leave out spin–orbit coupling."], "values": {"mean_charges_e": {"Ta": 1.41, "Al": 2.34, "B": -0.94}, "mean_basin_volumes_Å3": {"Ta": 12.0, "Al": 4.3, "B": 9.2}}, "structure": {"cell": {"a": 2.988, "b": 5.181, "c": 6.859}, "sites": [["Ta", "2a", 0, 0, 0], ["Al", "2c", 0.5, 0.5, 0], ["B", "8l", 0, 0.3351, 0.2447]], "relaxed_in": "r²SCAN", "starting_structure": "a calculated one from the Alexandria database"}, "ground_state": {"method": "r²SCAN", "program": "our DFT code", "energy_above_hull_meV_per_atom": 58, "magnetic_order": "none"}, "notes_on_the_results": {"notes": ["The remaining notes are on the crystal's structure and ground state.", "Another structure of this formula, one from OQMD in space group P6/mmm, lies 12 meV per atom below the crystal."]}, "run_times": {"this_property": ["Our DFT code, r²SCAN single point with Bader charges (6 atoms, 1,728 k-points): 16 s on 4 vCPUs (AMD EPYC)."]}}